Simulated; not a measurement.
{"material": "amorphous Hf₀.₇La₀.₃O₁.₅₉N₀.₁₈ on GaN", "family": "amorphous insulators on GaN and silicon carbide", "design": {"channel": "GaN", "host": "Hf", "guest": "La", "share": 0.3, "nitrogen": 0.1}, "what": "band alignment of amorphous Hf₀.₇La₀.₃O₁.₅₉N₀.₁₈ on GaN(0001)", "method": "The line-up is the mean of 10 stacks in r²SCAN, and the insulator's edges are the median of 6 vibrating cells in dielectric-dependent PBE0. All were quenched with the learned potential PET-MAD. The channel's edges are HSE06's, with spin–orbit coupling. The code is our DFT code, but for the channel's lattice and spin–orbit shift and the permittivity, which are VASP's. The interfaces are abrupt, with no interlayer. A stack has a gap if r²SCAN gives it over 0.3 eV at its one k-point. The others are averaged in, and the barriers are unsound if they are the majority. The optical permittivity is from r²SCAN in VASP.", "check_against_measurements": {"summary": "Barriers for holes were compared with 18 photoemission values from three groups, mostly of simple oxides on GaN. A change of insulator within one group's values was 0.63 eV off, against 1.03 eV for predicting no change, but among the metal oxides alone it was hardly better than predicting no change. Barriers for electrons failed the same check (1.6 eV off, no better than no change), and oxynitrides, the interface's own dipole and the other properties are unchecked.", "properties": {"barrier for holes": {"bar": "missed, with an error in a change of 0.63 eV, where 0.5 was allowed and predicting no change gives 1.03", "least_change_taken_as_resolved": "0.65 eV"}}, "failed": {"barrier for electrons": "an error in a change of 1.63 eV, against a bar of 0.50 and 1.60 for predicting no change"}}, "known_limit": "Against 12 measured cases on GaN and SiC, ten of this method's conduction edges were within about 0.8 eV, as often high as low. MgO's was about 3 eV too low, and that of an oxide of Al and Ti 1.5 eV too high. So a change in the barrier for electrons between insulators was no better than predicting none.", "caveats": ["By our own rule, a cell is partly crystallised if its cations' strongest Bragg peak is over half a perfect crystal's. Glassy ones have 0.15 to 0.4 of it, and some lie between.", "The hybrid's gaps of these glasses can miss those of real films by about 2 eV either way. Silica's is 9.9 eV against a measured 8.9 (Afanas'ev and Stesmans, 2000), and MgO's barriers on GaN are 2.3 eV for holes and 0.1 for electrons, against a measured 1.2 and 2.8 (Supardan and colleagues, 2019)."], "against_photoemission": "This very pair wasn't compared. In the check's HfO₂ on GaN, the barrier for holes is 0.31 eV above the median of 2 series of measurements (whose values span 1.3 eV). Nitrogen moves the valence edge, and this design may miss by another amount.", "percent_of_stacks_with_a_gap": 100.0, "channel_gap_ev": 3.154, "values": {"electron_barrier_ev": 1.736, "hole_barrier_ev": 0.204, "insulator_gap_ev": 5.094, "density_g_cm3": 8.121, "optical_permittivity": 4.335}, "standard_errors_of_sampling": {"electron_barrier_ev": 0.141, "hole_barrier_ev": 0.105, "insulator_gap_ev": 0.141, "density_g_cm3": 0.094, "optical_permittivity": 0.063}, "partly_crystallised_but_counted_with_the_rest": {"stacks": "1 of 10", "cells_of_the_glass": "0 of 6"}, "definitions": "The barrier for holes is the channel's valence edge less the insulator's, and that for electrons is the insulator's conduction edge less the channel's. By our own rule, the glass's valence edge passes over one filled level for every 20 anions, which in oxides usually puts it 0.2 to 0.7 eV under the highest, and with nitrogen can put it further. Its conduction edge passes over up to as many empty levels that are spread over fewer than ten atoms.", "run_times": ["r²SCAN and HSE06 on the channel's crystal in our DFT code (4 atoms): 11 s on 16 vCPUs (Intel Xeon).", "melt, quench and vibrations of the glass with PET-MAD, 6 runs (94 atoms): 1,290 to 2,328 s each on 4 vCPUs (AMD EPYC, Intel Xeon).", "r²SCAN relaxation of the glass in our DFT code, 6 runs (94 atoms): 141 to 1,200 s each on 16 vCPUs (AMD EPYC, Intel Xeon).", "levels of the glass in our DFT code, once with HSE06 and twice with dielectric-dependent PBE0, 6 runs (94 atoms): 397 to 1,052 s each on 16 vCPUs (AMD EPYC, Intel Xeon).", "melt and quench of the insulator on the channel with PET-MAD, 10 runs (279 atoms): 992 to 2,519 s each on 16 vCPUs (AMD EPYC, Intel Xeon).", "r²SCAN relaxation of the stack in our DFT code, 10 runs (369 atoms): 475 to 1,015 s each on 16 vCPUs (AMD EPYC, Intel Xeon)."]}